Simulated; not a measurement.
{"formula": "FeBO3", "space_group": "R-3c", "property": "the electronic and static permittivities, Born charges and optical vibrations at Γ", "method": {"name": "the dielectric response, starting from the crystal as relaxed in HSE06", "program": "our DFT code", "run_in": "HSE06", "as_run": ["Our DFT code calculated the response to a field and the vibrations at Γ by perturbation theory in HSE06, for the relaxed crystal, in its magnetic order. The force constants come from a coarser k-mesh than usual, on which soft polar vibrations come out too soft."], "by_quantity": ["birefringence: HSE06, of the electrons alone, at long wavelengths; in size", "refractive index: HSE06, of the electrons alone, at long wavelengths"], "in_general": "Perturbation theory gives the electronic permittivity and, except in most magnets, the Born charges. Where it can't take the ground state's functional, another stands in. Harmonic vibrations give the ions' part. Against measurements, r²SCAN's electronic permittivity was typically 5% off (HSE06's 2%), at worst 31% high or 66% low, and the top frequency 3%. Across 120 crystals, r²SCAN's static permittivity was typically 4% off below 20, and 21% above. Our DFT code gives the electrons' response and force constants. A repeat uses VASP. Our own scripts take slopes where runs give only forces or Berry phases, impose symmetry and sum rules, find the modes, and apply Gonze and Lee's formulas."}, "notes": ["Our DFT code calculated the response to a field and the vibrations at Γ by perturbation theory in HSE06, for the relaxed crystal, in its magnetic order. The force constants come from a coarser k-mesh than usual, on which soft polar vibrations come out too soft."], "structure": {"cell": {"a": 4.619, "c": 14.533}, "sites": [["Fe", "6b", 0, 0, 0], ["B", "6a", 0, 0, 0.25], ["O", "18e", 0.2975, 0, 0.25]], "relaxed_in": "HSE06", "starting_structure": "a measured one from the Crystallography Open Database"}, "values": {"electronic_permittivity": 4.42, "static_permittivity": 14.8, "refractive_index": 2.102, "birefringence": 0.065, "lowest_optical_vibration_at_Γ_in_cm⁻¹": 220, "highest_vibration_at_Γ_without_the_longitudinal_shift_in_cm⁻¹": 1248, "highest_vibration_at_Γ_with_the_longitudinal_shift_in_cm⁻¹": 1394}, "notes_on_the_results": {"notes": ["Electronic permittivity ε∞, with the ions held: 4.51 in the plane of a and b and 4.24 along c, with a mean of 4.42. Well below the gap and above the vibrations, the mean gives a refractive index of 2.102, and the birefringence is 0.065, with the lower index for a field along c.", "Born charges in e, as means over directions: Fe +4.00, B +2.46 (principal values +0.96, +3.20 and +3.20), O −2.15 (principal values −2.79, −2.54 and −1.12).", "Static permittivity, with the ions free and the cell held: 14.1 in the plane of a and b and 16.0 along c, with a mean of 14.8. Of the 10.3 that the ions add to the mean, 3.40 comes from the vibration at 334 cm⁻¹ (kinetic energy 63% O and 32% Fe), 3.25 from that at 227 cm⁻¹ (47% Fe and 46% O) and 1.16 from that at 220 cm⁻¹ (77% Fe and 22% O). The polar vibrations' mean frequency, weighted by what each adds and taken over inverse squares, is 278 cm⁻¹.", "Optical vibrations at Γ, without the longitudinal shift, run from 220 to 1248 cm⁻¹, and number 27. The lowest one's kinetic energy is 77% Fe and 22% O, and the highest one's 76% B and 24% O. With the field that a long polar wave brings, the highest frequency in any direction is 1394 cm⁻¹, and that vibration's kinetic energy is 70% B and 30% O."]}, "run_times": {"this_calculation": ["Our DFT code, HSE06 DFPT Γ-point phonons with their ground state (10 atoms, 4×4×4 k-mesh, spin-polarised): 5.9 min on 16 vCPUs (AMD EPYC).", "Our DFT code, HSE06 single point (10 atoms, 4×4×4 k-mesh, spin-polarised): 9 s on 16 vCPUs (AMD EPYC).", "Our DFT code, HSE06 DFPT permittivity and Born charges with their ground state (10 atoms, 4×4×4 k-mesh, 4×4×4 k-mesh for the field's response in a reduced basis, 3×3×3 k-mesh for the exact exchange in that response, spin-polarised): 18 min on 16 vCPUs (Intel Xeon).", "Together these used 6.4 vCPU-hours."]}}